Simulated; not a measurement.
{"formula": "PbCdI2Br2", "space_group": "C2/m", "property": "refractive index and optical absorption", "method": {"name": "r²SCAN+rVV10 by independent particles, moved to HSE06's gap, without excitons, local fields, phonons or spin–orbit coupling", "program": "dft", "known_error": "In our tests on 54 crystals with direct gaps over 1.2 eV, it missed the refractive index measured below the gap by 3% on average, while Abbe numbers were about a quarter too high, and absorption near the edge was often only half the measured."}, "notes": ["Local fields would lower the index and the absorption most for light polarised perpendicular to its layers. In our tests on four layered semiconductors, that index less the one within the layers was 0.2 to 0.6 too high, so a large birefringence may be half the real one, and a small one many times too small or of the wrong sign. If p, d or f levels of Pb and I form a band edge, spin–orbit coupling mixes them, which can brighten a weak or forbidden transition, though not one that parity forbids.", "The onsets share the error of HSE06's gap. In our tests on ten halides of Tl or Pb, HSE06 without spin–orbit coupling missed the measured gap by 0.3 eV on average, either way.", "In our tests on five halides of Tl or Pb, HSE06's gap with the coupling was 0.4 to 1.0 eV narrower than the measured one.", "Coordinates of k are in the reciprocal axes of the conventional cell.", "The remaining notes are on the crystal's structure and ground state.", "Without spin–orbit coupling, the gap in r²SCAN+rVV10 of a halide of Tl or Pb is typically about 10% too narrow.", "With spin–orbit coupling a gap in r²SCAN+rVV10 is usually too narrow, so it needn't be nearer the real one than the gap without."], "caution": "Some of these results are doubtful; see the notes after them.", "structure": {"cell": {"a": 15.12, "b": 4.286, "c": 7.551, "beta": 118.9}, "sites": [["Pb", "2a", 0, 0, 0], ["Cd", "2d", 0, 0.5, 0.5], ["I", "4i", 0.1345, 0, 0.774], ["Br", "4i", 0.3795, 0, 0.6933]], "relaxed_in": "r²SCAN+rVV10", "starting_structure": "a calculated one, made by putting other elements into a structure from the Materials Project or the Crystallography Open Database and relaxing it with the learned potential PET-OMat"}, "values": {"refractive_index_at_long_wavelengths": 2.23, "electronic_permittivity": 4.98, "refractive_index_at_589_nm": 2.35, "refractive_index_at_589_nm_by_polarisation": {"at 40° from a": 2.29, "along b": 2.33, "at 12° from c": 2.42}, "birefringence_at_long_wavelengths": 0.102, "birefringence_at_589_nm": 0.126, "abbe_number": 14, "onset_of_direct_absorption_at_1_per_μm_eV": 3.77, "onset_above_band_gap_eV": 0.42, "onset_of_direct_absorption_at_10_per_μm_eV": 3.9, "direct_absorption_at_589_nm_per_μm": 0, "efficiency_of_an_ideal_solar_cell_0.5_μm_thick_by_direct_absorption_percent": 0.3}, "ground_state": {"method": "r²SCAN+rVV10", "program": "dft", "energy_above_hull_meV_per_atom": 30, "magnetic_order": "none"}, "notes_on_the_results": {"notes": ["Every transition is moved up by 0.47 eV, which makes the least direct gap 3.70 eV, as in HSE06. The band gap in HSE06 is 3.35 eV, and without phonons nothing is absorbed between the two.", "The transition across r²SCAN+rVV10's least direct gap, at the zone-boundary point k = (1, 0, 0), is weak: its Kane energy 2|p|²/m is 0.21 eV, as a mean over polarisations. The first transition at that point whose mean Kane energy is 1 eV or more lies 0.36 eV higher.", "The polarisations' onsets lie close together: their spread, from where one reaches 1 per μm to where all do, is 0.07 eV.", "Up to 11 eV, the mean ε₂, smoothed by 0.1 eV, has peaks of 11 at 5.3 eV and 4.2 at 9.1 eV.", "Spin–orbit coupling, which is left out, narrows the least direct gap by 0.60 eV, and may move the onsets by as much. A solar cell's efficiency could be far from this one."]}, "run_times": {"this_property": ["HSE06 single point with band energies (6 atoms, 48 k-points, bands at 6 k-points): 16 s on 16 vCPUs (Intel Xeon).", "r²SCAN+rVV10 single point with independent-particle optics (6 atoms, 96 k-points, 48-point k-mesh for the optics, 78 bands, k·p interpolation between the k-points): 55 s on 4 vCPUs (Intel Xeon).", "r²SCAN+rVV10 single point with independent-particle optics (6 atoms, 96 k-points, 1 k-point for the optics, 16 empty bands): 26 s on 4 vCPUs (Intel Xeon).", "Together these used 9.7 vCPU-minutes."]}}